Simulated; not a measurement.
{"formula": "Zr3NiS", "space_group": "Pnma", "property": "electric field gradients and quadrupole couplings", "method": {"name": "r²SCAN", "program": "our DFT code", "known_error": "In our tests on 74 crystals, 83 quadrupole couplings of various elements lay typically 10% from the measured ones, and within 25% four times in five, though small ones can be far off."}, "notes": ["The gradients are for atoms at rest. Vzz is the tensor's principal value of largest size. A coupling is the size of eQVzz/h, for the isotope's tabulated quadrupole moment Q (Stone, IAEA, INDC(NDS)-0833, 2021). A site's number counts its element's sites in the structure's order.", "The gradient at Ni is less sure than the known error says. In our repeats of gradients over 0.3 × 10²¹ V/m² that passed our other checks, our DFT code's and VASP's sizes differed by over a quarter at 17 of 48 sites of Ni and 12 of 44 of Ir, against 4% of all others."], "caution": "Some of these results are doubtful; see the notes after them.", "values": {"sites": {"Zr1": {"Vzz_1e21_V_per_m2": 4.8, "asymmetry": 0.6, "isotope": "91Zr", "quadrupole_coupling_size_MHz": 20.4, "highest_NQR_line_MHz": 5.77}, "Zr2": {"Vzz_1e21_V_per_m2": -2.0, "asymmetry": 0.36, "isotope": "91Zr", "quadrupole_coupling_size_MHz": 8.53, "highest_NQR_line_MHz": 2.5}, "Zr3": {"Vzz_1e21_V_per_m2": -5.21, "asymmetry": 0.76, "isotope": "91Zr", "quadrupole_coupling_size_MHz": 22.2, "highest_NQR_line_MHz": 6.11}, "Ni": {"Vzz_1e21_V_per_m2": -6.07, "asymmetry": 0.48, "isotope": "61Ni", "quadrupole_coupling_size_MHz": 23.8, "highest_NQR_line_MHz": 12.3}, "S": {"Vzz_1e21_V_per_m2": -2.07, "asymmetry": 0.9, "Vzz_axis": "along b", "isotope": "33S", "quadrupole_coupling_size_MHz": 3.48, "highest_NQR_line_MHz": 1.96}}}, "structure": {"cell": {"a": 7.271, "b": 3.522, "c": 14.465}, "sites": [["Zr", "4c", 0.0045, 0.25, 0.0953], ["Zr", "4c", 0.1325, 0.25, 0.5674], ["Zr", "4c", 0.3279, 0.25, 0.7681], ["Ni", "4c", 0.3942, 0.25, 0.2045], ["S", "4c", 0.2524, 0.25, 0.9464]], "relaxed_in": "r²SCAN", "starting_structure": "a calculated one from the Alexandria database"}, "ground_state": {"method": "r²SCAN", "program": "our DFT code", "energy_above_hull_meV_per_atom": 82, "magnetic_order": "none"}, "notes_on_the_results": {"notes": ["By Löwdin's projections, S's p orbital along the axis of Vzz holds 1.55 electrons, and the two across it 1.52 each on average. These counts move charge from anions to cations, so they compare only between sites with like neighbours, and to about 0.03 electron. In our tests an imbalance of under 0.2 electron followed the gradient poorly.", "At Zr1, Zr2, Zr3 and Ni, a coarser mesh of k-points may change the gradient by up to a quarter, or by 0.04 × 10²¹ V/m² where it is small.", "Where the asymmetry is near 1, Vzz's sign and axis say little."]}, "run_times": {"this_property": ["Our DFT code, r²SCAN single point with electric field gradients, 2 runs (20 atoms): 23 s (252 k-points) and 49 s (546 k-points) on 16 vCPUs (Intel Xeon).", "Our DFT code, r²SCAN single point (20 atoms, 252 k-points): 31 s on 16 vCPUs (Intel Xeon).", "Together these used 27 vCPU-minutes."]}}